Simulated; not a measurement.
{"formula": "C10H9N3O4", "space_group": "P-1", "property": "band gap", "method": {"name": "HSE06, without phonons or spin–orbit coupling, but for the values that name the coupling", "program": "dft", "known_error": ""}, "notes": ["Coordinates of k are in the reciprocal axes of the conventional cell."], "values": {"band_gap_eV": 3.34, "gap_type": "direct", "valence_top_at": "zone-boundary point k = (0.5, −0.5, 0)", "conduction_bottom_at": "zone-boundary point k = (0.5, −0.5, 0)", "least_direct_gap_eV": 3.34, "band_gap_with_spin_orbit_eV": 3.34}, "structure": {"cell": {"a": 5.871, "b": 7.123, "c": 11.787, "alpha": 103.31, "beta": 101.07, "gamma": 91.06}, "sites": [["C", "2i", 0.0822, 0.338, 0.0921], ["C", "2i", 0.1578, 0.8536, 0.0585], ["C", "2i", 0.1861, 0.3043, 0.9962], ["C", "2i", 0.2742, 0.827, 0.4867], ["C", "2i", 0.2845, 0.3182, 0.4842], ["C", "2i", 0.3018, 0.9129, 0.7093], ["C", "2i", 0.3651, 0.7492, 0.3875], ["C", "2i", 0.3789, 0.241, 0.3862], ["C", "2i", 0.4005, 0.831, 0.6004], ["C", "2i", 0.4159, 0.3232, 0.5964], ["H", "2i", 0.07, 0.119, 0.8184], ["H", "2i", 0.1388, 0.4256, 0.1808], ["H", "2i", 0.1051, 0.8857, 0.4751], ["H", "2i", 0.1141, 0.3746, 0.4743], ["H", "2i", 0.2433, 0.7861, 0.8893], ["H", "2i", 0.2687, 0.7447, 0.2989], ["H", "2i", 0.3066, 0.949, 0.1098], ["H", "2i", 0.2816, 0.2345, 0.2974], ["H", "2i", 0.3524, 0.3554, 0.9859], ["O", "2i", 0.1281, 0.013, 0.6961], ["O", "2i", 0.1329, 0.4801, 0.6857], ["O", "2i", 0.4015, 0.8757, 0.8056], ["O", "2i", 0.4375, 0.4085, 0.7995], ["N", "2i", 0.0328, 0.1862, 0.9034], ["N", "2i", 0.1319, 0.7615, 0.9443], ["N", "2i", 0.3222, 0.4092, 0.7008]], "relaxed_in": "r²SCAN+rVV10", "starting_structure": "a measured one from the Crystallography Open Database"}, "ground_state": {"method": "r²SCAN+rVV10", "program": "dft", "energy_above_hull_meV_per_atom": 316, "band_gap_eV": 2.41, "magnetic_order": "none"}, "notes_on_the_results": {"notes": ["The valence bands are as high at the zone-boundary point k = (0.5, 0.5, −0.5), to within 0.01 eV.", "Spin–orbit coupling doesn't change the gap in r²SCAN on this structure, and so is taken not to change HSE06's.", "The remaining notes are on the crystal's structure and ground state.", "Its volume ends 8% smaller than in the measured structure from which it began. The calculation leaves out thermal and zero-point expansion."]}, "run_times": {"this_property": ["HSE06 single point with band energies (52 atoms, 24 k-points, bands at 5 k-points): 28 s on 32 vCPUs (Intel Xeon).", "r²SCAN single point, 2 runs (52 atoms): 7 s (24 k-points) and 18 s (96 k-points) on 16 vCPUs (AMD EPYC).", "r²SCAN single point with band energies, 3 runs (52 atoms, 24 k-points): from 8 s (bands at 15 k-points) to 14 s (bands at 60 k-points) on 16 vCPUs (AMD EPYC), summing to 36 s.", "r²SCAN+SOC single point with band energies (52 atoms, 24 k-points, with a search for the band edges over many further k-points): 18 s on 16 vCPUs (AMD EPYC).", "Together these used 36 vCPU-minutes.", "Of these, the runs added for a study of the band edges with spin–orbit coupling (methods run: r²SCAN, r²SCAN+SOC) used 21 vCPU-minutes.", "A calculation may also rest on runs that weren't added for it."]}}